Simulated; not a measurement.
{"formula": "CuMnTe2", "space_group": "P-4m2", "property": "magnetocrystalline anisotropy and orbital moments", "method": {"name": "r²SCAN with spin–orbit coupling, in the projected form, by second variation, summed by tetrahedra", "program": "dft", "known_error": "On 20 ferromagnetic metals in our tests, given their measured structures and orders, it had the measured easy direction for 16 and the anisotropy constant within a factor of two for 10, but another order can reverse its sign. r²SCAN has no unique form for spins that can tilt. On 60 random magnets with small cells, in the DFT code but with smearing, older PAW data and coarser k-meshes, the spin–orbit part in its multicollinear form, which we trust less, differed from the projected form's by a median of 21%, and had the other sign for 6. In the projected form, second variation came within 10% of self-consistent runs for 56 of the 58 of those that had both."}, "notes": ["The anisotropy is for 0 K, and includes the dipolar energy. We haven't tested the orbital moments against measurements.", "The remaining notes are on the crystal's structure and ground state.", "r²SCAN+rVV10 can give a metal moments that are too large, or that the real one lacks, and can choose the wrong order."], "caution": "The crystal's structure or ground state is in some doubt; see the notes after the results.", "structure": {"cell": {"a": 4.25, "c": 6.037}, "sites": [["Cu", "1a", 0, 0, 0], ["Mn", "1c", 0.5, 0.5, 0.5], ["Te", "2g", 0, 0.5, 0.2333]], "relaxed_in": "r²SCAN+rVV10", "starting_structure": "a calculated one from the Alexandria database"}, "values": {"anisotropy_constant_MJ_per_m3": -1.03, "anisotropy_energy_meV_per_magnetic_atom": -0.7, "easy_plane_at_right_angles_to": "c", "direction_is_clear_of_the_k_point_error": true, "field_that_turns_it_out_of_the_plane_T": 6.1, "spin_magnetisation_T": 0.43, "orbital_moments_μB": {"spins along c": {"Mn": 0.04, "Te": 0.033}, "spins along [110]": {"Mn": 0.039, "Te": 0.032}}}, "ground_state": {"method": "r²SCAN+rVV10", "program": "dft", "energy_above_hull_meV_per_atom": 71, "magnetic_order": "ferromagnetic"}, "notes_on_the_results": {"notes": ["Spin–orbit coupling is added to the collinear state by second variation. In r²SCAN the spin moments within atomic spheres are Cu −0.16, Mn 4.17, Te −0.10 μB.", "The spins lie in the plane at right angles to c. Along c they cost 0.70 meV per magnetic atom more, so K = −1.03 MJ/m³, to within about 0.14 from the k-points and how they are summed.", "In meV per magnetic atom, the energy along [110] less that along c is made of −0.76 from spin–orbit coupling in second variation with smearing, +0.09 from removing the smearing and −0.03 from the dipolar fields between the atoms (without a sample's shape). Half the change in each element's spin–orbit energy is Cu −0.11, Mn +0.01, Te −0.67. That splits what two elements cause together equally between them, and would add up to the first part if second order were exact.", "Orbital moments are means over a site's atoms, projected on orthogonalised (Löwdin) atomic orbitals, in second variation, and positive where parallel to the atom's spin.", "As a magnet it has no easy axis, and so no magnetic hardness.", "The dipolar part is summed over the spin density of the run without spin–orbit coupling. It leaves out each atom's field on itself, taking an atom to be all the points that lie nearest to it.", "In its projected form, r²SCAN sees the spin density only along the direction that is being tested, so a tilt of the spins away from that direction has no exchange field.", "The finest k-mesh has 11,664 points. The directions' energies are summed on it by tetrahedra, which have no smearing but converge more slowly with the k-mesh. The density, the spin and orbital moments and the elements' shares have a Gaussian smearing of 0.1 eV. The PAW data and the cutoff, of 528 eV, are the defaults of the DFT code.", "The remaining notes are on the crystal's structure and ground state.", "The Mn ions lie on a symmetry axis and, by a rough count from the net moment, may have their d level partly filled, and no run started from a Jahn–Teller distortion that alternates from ion to ion. So r²SCAN+rVV10 could have missed a gap that needs such a distortion, or an order of the orbitals or charges."]}, "run_times": {"this_property": ["r²SCAN single point (4 atoms, 432 k-points, spin-polarised): 15 s on 4 vCPUs (Intel Xeon).", "NumPy and SciPy, dipolar sum over the spin density: 1 s on 4 vCPUs (Intel Xeon).", "r²SCAN single point with force-theorem magnetic anisotropy, continued from the converged state, 2 runs (4 atoms, 432 k-points, spin-polarised): 2.3 min (3,456-point k-mesh for the non-self-consistent bands) and 4.5 min (11,664-point k-mesh for the non-self-consistent bands) on 4 vCPUs (Intel Xeon).", "Together these used 28 vCPU-minutes."]}}